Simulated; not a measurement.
{"formula": "C14H12CuN2O10", "space_group": "P-1", "property": "relaxed structure and formation energy", "method": {"name": "r²SCAN+rVV10", "program": "dft", "known_error": "On molecular and organic crystals with hydrogen in our tests, none with a Hubbard U, it put 14 formation energies 0.1 eV per atom below their measured enthalpies, and made volumes 5% too small, on average. Its competing phases and elements may have used any of our builds. Put on one zero, their energies agreed within 0.13 meV per atom in nine of ten, but about one magnetic run in fifty ended in another state."}, "notes": ["The hull is built from a list of measured and predicted phases of these elements, in the same method. Most of those were relaxed by a learned potential and then loosely by DFT, which in a few left the potential's cell as it was.", "In our tests the cohesive energies of 22 transition metals missed by 0.4 eV per atom on average, and a compound carries its elements' errors in proportion.", "The formation energy leaves out zero-point energy, which matters with so much hydrogen.", "The cohesive energy is relative to free atoms, and not to free molecules.", "An organic compound can lie far above the hull and still keep, since its bonds change only over high barriers.", "The groups are judged by their atoms' distances, and leave out bonds to metals.", "A label such as N1 counts that element's sites, in the structure's order.", "The formation energy is relative to N₂ molecules, H₂ molecules, fcc Cu, graphite and O₂ molecules.", "Our list of phases has no other structure of this formula, so none was compared.", "r²SCAN binds monovalent Cu in oxides too weakly against divalent Cu and the metal, by about 0.1 eV for each Cu atom in our test against measurement. So it makes Cu₂O unstable against CuO and Cu, though the real one is stable.", "Without a U, the gap in r²SCAN+rVV10 of a compound with moments on an open d shell can be several times too narrow.", "r²SCAN+rVV10 can choose the wrong magnetic order, or give one to a crystal that really has none."], "caution": "Some of these results are doubtful; see the notes after them.", "structure": {"cell": {"a": 6.859, "b": 10.074, "c": 11.205, "alpha": 72.99, "beta": 82.48, "gamma": 84.43}, "sites": [["N", "2i", 0.0922, 0.3379, 0.2537], ["N", "2i", 0.3134, 0.6866, 0.241], ["H", "2i", 0.0168, 0.2625, 0.444], ["H", "2i", 0.0447, 0.1873, 0.0282], ["H", "2i", 0.1246, 0.9513, 0.5741], ["H", "2i", 0.1295, 0.2226, 0.705], ["H", "2i", 0.1628, 0.3561, 0.815], ["H", "2i", 0.1953, 0.4308, 0.6701], ["H", "2i", 0.3165, 0.784, 0.051], ["H", "2i", 0.373, 0.5425, 0.8295], ["H", "2i", 0.4067, 0.8223, 0.4677], ["H", "2i", 0.3876, 1.0141, 0.0725], ["H", "2i", 0.4104, 0.6174, 0.6843], ["H", "2i", 0.4694, 0.7486, 0.7934], ["Cu", "2i", 0.2146, 0.5081, 0.248], ["C", "2i", 0.0132, 0.2436, 0.3541], ["C", "2i", 0.0498, 0.8964, 0.7746], ["C", "2i", 0.0306, 0.2033, 0.1206], ["C", "2i", 0.0612, 0.8752, 0.6565], ["C", "2i", 0.1104, 0.0286, 0.7905], ["C", "2i", 0.1011, 0.3189, 0.1391], ["C", "2i", 0.2022, 0.4305, 0.0365], ["C", "2i", 0.2876, 0.5668, 0.4596], ["C", "2i", 0.3355, 0.6958, 0.3558], ["C", "2i", 0.3359, 0.7972, 0.1412], ["C", "2i", 0.3848, 0.8173, 0.3751], ["C", "2i", 0.379, 0.924, 0.1536], ["C", "2i", 0.4042, 0.9342, 0.2716], ["C", "2i", 0.4432, 0.0697, 0.2909], ["O", "2i", 0.1108, 0.1312, 0.6855], ["O", "2i", 0.1189, 0.3592, 0.7345], ["O", "2i", 0.1496, 0.0383, 0.8902], ["O", "2i", 0.22, 0.4702, 0.4285], ["O", "2i", 0.2425, 0.4156, 0.9293], ["O", "2i", 0.2427, 0.5361, 0.0668], ["O", "2i", 0.3098, 0.5614, 0.5697], ["O", "2i", 0.4128, 0.091, 0.3932], ["O", "2i", 0.454, 0.6114, 0.7654], ["O", "2i", 0.4895, 0.8387, 0.8137]], "relaxed_in": "r²SCAN+rVV10", "before_relaxation": {"source": "a measured one from the Crystallography Open Database", "space_group": "P-1", "cell": {"a": 7.212, "b": 10.139, "c": 11.337, "alpha": 73.67, "beta": 82.67, "gamma": 85.04}, "sites": [["N", "2i", 0.1048, 0.3382, 0.2527], ["N", "2i", 0.3166, 0.6872, 0.2425], ["H", "2i", 0.0256, 0.2567, 0.4292], ["H", "2i", 0.0416, 0.1965, 0.0408], ["H", "2i", 0.0969, 0.9368, 0.5918], ["H", "2i", 0.107, 0.211, 0.708], ["H", "2i", 0.146, 0.362, 0.809], ["H", "2i", 0.186, 0.423, 0.676], ["H", "2i", 0.3318, 0.7891, 0.066], ["H", "2i", 0.369, 0.555, 0.822], ["H", "2i", 0.3993, 0.8221, 0.4545], ["H", "2i", 0.403, 0.9968, 0.0896], ["H", "2i", 0.407, 0.615, 0.693], ["H", "2i", 0.479, 0.76, 0.791], ["Cu", "2i", 0.2246, 0.5078, 0.2481], ["C", "2i", 0.0291, 0.2436, 0.351], ["C", "2i", 0.0364, 0.8928, 0.7778], ["C", "2i", 0.0387, 0.2065, 0.1201], ["C", "2i", 0.0437, 0.8727, 0.661], ["C", "2i", 0.1002, 0.0233, 0.7941], ["C", "2i", 0.1091, 0.3205, 0.1389], ["C", "2i", 0.2011, 0.4343, 0.0374], ["C", "2i", 0.2858, 0.5688, 0.4588], ["C", "2i", 0.3344, 0.6975, 0.3564], ["C", "2i", 0.3434, 0.7968, 0.1445], ["C", "2i", 0.3837, 0.8176, 0.3756], ["C", "2i", 0.3878, 0.9209, 0.1581], ["C", "2i", 0.4097, 0.9317, 0.2741], ["C", "2i", 0.4508, 0.0662, 0.2932], ["O", "2i", 0.0974, 0.1257, 0.693], ["O", "2i", 0.1122, 0.3612, 0.7347], ["O", "2i", 0.1457, 0.031, 0.8902], ["O", "2i", 0.2255, 0.4731, 0.4257], ["O", "2i", 0.2279, 0.4228, 0.9309], ["O", "2i", 0.2462, 0.5353, 0.0698], ["O", "2i", 0.3016, 0.566, 0.5668], ["O", "2i", 0.4218, 0.0881, 0.3937], ["O", "2i", 0.4524, 0.6088, 0.7644], ["O", "2i", 0.4924, 0.8422, 0.8087]]}}, "values": {"formation_energy_eV_per_atom": -0.576, "energy_above_hull_meV_per_atom": 161, "cohesive_energy_eV_per_atom": 5.14, "band_gap_eV": 1.99, "gap_is_direct": false, "least_direct_gap_eV": 2.13, "density_g_per_cm3": 1.96, "volume_Å3_per_atom": 9.39, "magnetic_order": "ferromagnetic", "kind_of_order_is_decided_in_this_method": false, "net_moment_μB_per_formula_unit": 1.0, "covalent_groups_of_non_metals_per_formula_unit": {"C7H4NO4": 2, "H2O": 2}, "dimensions_of_bonding": 0, "is_polar": false, "nearest_neighbours_Å": {"H–O": 0.98, "H–C": 1.08, "C–O": 1.22, "N–C": 1.33, "C–C": 1.38, "Cu–O": 1.95}, "neighbours": {"N1 and N2": "2 C at 1.33 to 1.35 Å (120° apart) and 1 Cu at 1.96 Å", "H1, H2, H3, H7, H9 and H10": "1 C at 1.08 Å", "H4, H5, H6, H8 and H12": "1 O at 0.98 to 1.03 Å, facing 1 O at 1.50 to 1.73 Å (O–H···O 159 to 176°)", "H11": "1 O at 0.98 Å, facing 1 O at 1.78 Å (O–H···O 158°)", "Cu": "4 O (2 at 1.95, 1 at 2.48 and 1 at 2.55 Å) and 2 N at 1.96 Å [CuO₄N₂ octahedron, uneven bonds, angles 83 to 98°]", "C1 and C10": "1 H at 1.08 Å, 1 N at 1.33 Å and 1 C at 1.39 Å (N–C–C 121°)", "C2 and C13": "3 C at 1.39 to 1.50 Å", "C3, C4, C11 and C12": "1 H at 1.08 Å and 2 C at 1.38 to 1.39 Å (C–C–C 118 to 119°)", "C5, C7, C8 and C14": "2 O at 1.22 to 1.32 Å (124 to 125° apart) and 1 C at 1.50 Å", "C6 and C9": "1 N at 1.34 to 1.35 Å and 2 C at 1.38 to 1.50 Å", "O1 and O10": "1 H at 1.02 to 1.03 Å and 1 C at 1.32 Å", "O2 and O9": "2 H at 0.98 to 0.99 Å (106 to 107° apart) and 1 Cu at 2.48 to 2.55 Å", "O3, O5, O7 and O8": "1 C at 1.22 to 1.25 Å", "O4 and O6": "1 C at 1.27 Å and 1 Cu at 1.95 Å (C–O–Cu 113 to 114°)"}, "shortest_distances_of_other_pairs_Å": {"Cu–C": 2.72}, "lowest_mixture_of_other_formulas": [{"formula": "NH4HCO3", "space_group": "Pccn", "share_of_atoms": 0.513, "formation_energy_eV_per_atom": -0.965, "structure_is_from": "the Materials Project"}, {"formula": "C", "share_of_atoms": 0.269}, {"formula": "CO2", "space_group": "Pa-3", "share_of_atoms": 0.115, "formation_energy_eV_per_atom": -1.384, "structure_is_from": "the Materials Project"}, {"formula": "H2O", "space_group": "R-3", "share_of_atoms": 0.077, "formation_energy_eV_per_atom": -1.067, "structure_is_from": "the Materials Project"}, {"formula": "Cu", "share_of_atoms": 0.026}], "energy_above_that_mixture_meV_per_atom": 161}, "measured": ["Measured at an unlisted temperature: a = 7.212 Å, b = 10.139 Å, c = 11.337 Å, α = 73.67°, β = 82.67° and γ = 85.04° (Liang et al., Acta Crystallographica E, 2001; COD 2200541). The relaxed volume is 7.0% smaller. In the measured cell, the relaxed fractional coordinates put every atom but H within 0.14 Å of its measured place, and every H within 0.29 Å. A measured place of H is often rough, above all where it was found with X-rays, which hardly see H and put it too near the atom that it is bonded to."], "notes_on_the_results": {"notes": ["DFT reaches this structure both by itself and after a learned potential has taken the relaxation's first steps. No distortion of lower symmetry was looked for, except any that an order of spins or orbitals brings, so the crystal may be unstable against one.", "The lowest orders that were compared lie within 1 meV per magnetic atom of each other, so in this method the crystal would order only below about 10 K, if at all, unless other pairs of spins couple more strongly.", "Its volume ends 7% smaller than in the measured structure from which it began. The calculation leaves out thermal and zero-point expansion.", "The strongest bonds, judged by their lengths, form separate CuC₁₄O₉N₂H₁₀ and H₂O groups, and the shortest contact between those is H–O at 1.50 Å. Between atoms other than H it is O–O at 2.52 Å.", "The magnetic order is undecided, since the lowest states are too close to rank with confidence.", "The band gap runs from the top of the valence bands at the zone-boundary point k = (0.5, 0.5, 0.5) in the majority spin to the bottom of the conduction bands at a point near k = (0.14, 0.33, −0.13) in the other. The least direct gap within one spin lies at the zone-boundary point k = (0, 0.5, 0). Here k is in the reciprocal axes of the conventional cell."]}, "run_times": {"relaxation_and_ground_state": ["The learned potential PET-MAD, first guess at the structure, which DFT may not use (78 atoms): 52 s on 4 vCPUs (Intel Xeon).", "r²SCAN+rVV10 single point, 24 runs: from 13 s (78 atoms, 12 k-points, light settings) to 45 s (156 atoms, 6 k-points, spin-polarised, light settings) on 16 vCPUs, summing to 11 min.", "r²SCAN+rVV10 relaxation, 5 runs (78 atoms, spin-polarised): from 43 s (12 k-points, 9 steps) to 2.1 min (60 k-points, 2 steps) on 16 vCPUs, summing to 7.3 min.", "r²SCAN+rVV10 single point with band energies, 2 runs (78 atoms, 60 k-points, spin-polarised): 3.2 min (bands at 82 k-points) and 3.2 min (bands at 70 k-points) on 16 vCPUs (Intel Xeon).", "Together these used 6.6 vCPU-hours."]}}